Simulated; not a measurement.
{"formula": "MnSnF4", "space_group": "P-1", "property": "Mössbauer parameters", "of": {"nucleus": "119Sn"}, "method": {"name": "r²SCAN", "program": "dft", "known_error": "In our tests its isomer shifts missed 27 measured ones by 0.12 mm/s on average, and its splittings were typically a quarter off, and too large for tin(II)."}, "notes": ["Those differ slightly, which adds to the error of any difference between the runs, and can by itself fail a check.", "The parameters are for atoms at rest. Velocities are for the γ ray of 23.87 keV. They are calculated without the U, on the structure and in the magnetic order that r²SCAN+U gave. The splitting has the sign of eQVzz, for the excited level's tabulated quadrupole moment Q of −132 mb (Stone, IAEA, INDC(NDS)-0833, 2021).", "The hyperfine field rests on the calculated magnetic order, leaves out its orbital and dipolar parts, and isn't given as a value. At Sb in Pd₂MnSb it was 15% too large (Phys. Rev. C 13, OSTI 7362589).", "The isomer shift is against CaSnO₃ or SnO₂, from the density at the nucleus by a straight line that is fitted to the measured shifts of 27 sites. How well it ranks similar crystals hasn't been tested.", "Spin–orbit coupling is left out, which can move the gradients at and beside Sn. In our tests it moved some heavy elements' by next to nothing, and Bi's in Bi₂Se₃ by over half.", "The gradients are those of the magnetic state, whose order, uneven filling of the orbitals or slight distortion can give a site a gradient or an asymmetry that the structure's symmetry forbids.", "The remaining notes are on the crystal's structure and ground state.", "In our tests on five chlorides and bromides, the gap in r²SCAN with a U was up to 1.5 eV too narrow. We have tested no fluoride, whose gap may be several eV too narrow.", "r²SCAN+U can choose the wrong magnetic order, or give one to a crystal that really has none."], "structure": {"cell": {"a": 5.192, "b": 5.552, "c": 6.847, "alpha": 71.22, "beta": 70.49, "gamma": 89.35}, "sites": [["Mn", "1a", 0, 0, 0], ["Mn", "1e", 0.5, 0.5, 0], ["Sn", "2i", 0.2253, 0.7336, 0.5615], ["F", "2i", 0.0246, 0.9883, 0.3095], ["F", "2i", 0.173, 0.4597, 0.3108], ["F", "2i", 0.2303, 0.3664, 0.8691], ["F", "2i", 0.3569, 0.8411, 0.8656]], "relaxed_in": "r²SCAN+U (U = 1.7 eV on Mn)", "starting_structure": "a calculated one from the Alexandria database"}, "values": {"sites": {"Sn": {"isomer_shift_mm_per_s": 3.83, "quadrupole_splitting_mm_per_s": 1.62, "Vzz_1e21_V_per_m2": -19.1, "asymmetry": 0.34, "Vzz_axis": "at 24° to its shortest bond (to F)", "contact_hyperfine_field_T": null}}}, "ground_state": {"method": "r²SCAN+U", "program": "dft", "energy_above_hull_meV_per_atom": 16, "magnetic_order": "antiferromagnetic"}, "notes_on_the_results": {"notes": ["At Sn the calculation gives a contact hyperfine field of size 3.4 T.", "By Löwdin's projections, Sn's valence shell holds 1.81 s and 1.08 p electrons, of which the p orbital along the axis of Vzz holds 0.46 electrons, and the two across it 0.31 each on average. These counts move charge from anions to cations, so they compare only between sites with like neighbours, and to about 0.03 electron. In our tests an imbalance of under 0.2 electron followed the gradient poorly. In a few test crystals an s electron was worth about +3.6 mm/s of shift, and a p electron −0.4."]}, "run_times": {"this_property": ["r²SCAN single point, 2 runs (24 atoms, spin-polarised): 7 s (32 k-points) and 23 s (128 k-points) on 16 vCPUs (AMD EPYC).", "r²SCAN single point with electric field gradients (24 atoms, 128 k-points, spin-polarised): 54 s on 16 vCPUs (AMD EPYC).", "r²SCAN single point (24 atoms, 128 k-points, spin-polarised): 77 s on 16 vCPUs (AMD EPYC).", "Together these used 43 vCPU-minutes."]}}